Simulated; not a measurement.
{"formula": "CoPt12In3", "space_group": "P4/mmm", "property": "electric field gradients and quadrupole couplings", "method": {"name": "r²SCAN", "program": "dft", "known_error": "These runs use the DFT code's usual PAW data, as the ground state did."}, "notes": ["The gradients are for atoms at rest. Vzz is the tensor's principal value of largest size. A coupling is the size of eQVzz/h, for the isotope's tabulated quadrupole moment Q (Stone, IAEA, INDC(NDS)-0833, 2021). A site's number counts its element's sites in the structure's order.", "Spin–orbit coupling is left out, which can move the gradients at and beside Pt and In. In our tests it moved some heavy elements' by next to nothing, and Bi's in Bi₂Se₃ by over half.", "At Co, In1 and In2, a coarser mesh of k-points may change the gradient by up to a quarter, or by 0.04 × 10²¹ V/m² where it is small.", "The gradients are those of the magnetic state, whose order, uneven filling of the orbitals or slight distortion can give a site a gradient or an asymmetry that the structure's symmetry forbids. Where it makes a site's atoms differ, the largest is given. An NQR line leaves out the hyperfine field of that order, which would split it.", "The remaining notes are on the crystal's structure and ground state.", "r²SCAN puts the magnetic metals Cr, Fe and Co too low in energy beside many of their compounds, so one that has been made can seem unstable, most of all where that element is among its competing phases.", "r²SCAN can give a metal moments that are too large, or that the real one lacks, and can choose the wrong order."], "caution": "The crystal's structure or ground state is in some doubt; see the notes after the results.", "structure": {"cell": {"a": 3.979, "c": 15.926}, "sites": [["Co", "1a", 0, 0, 0], ["Pt", "1c", 0.5, 0.5, 0], ["Pt", "1d", 0.5, 0.5, 0.5], ["Pt", "2h", 0.5, 0.5, 0.2452], ["Pt", "4i", 0, 0.5, 0.1167], ["Pt", "4i", 0, 0.5, 0.3727], ["In", "1b", 0, 0, 0.5], ["In", "2g", 0, 0, 0.2456]], "relaxed_in": "r²SCAN", "starting_structure": "a calculated one from the Alexandria database"}, "values": {"sites": {"Co": {"Vzz_1e21_V_per_m2": -3.46, "asymmetry": 0.0, "isotope": "59Co", "quadrupole_coupling_size_MHz": 35.2, "highest_NQR_line_MHz": 7.54}, "Pt1": {"Vzz_1e21_V_per_m2": -7.21, "asymmetry": 0.0, "Vzz_axis": "along c"}, "Pt2": {"Vzz_1e21_V_per_m2": -9.69, "asymmetry": 0.0, "Vzz_axis": "along c"}, "Pt3": {"Vzz_1e21_V_per_m2": -9.76, "asymmetry": 0.0, "Vzz_axis": "along c"}, "Pt4": {"Vzz_1e21_V_per_m2": -6.81, "asymmetry": 0.26, "Vzz_axis": "at right angles to c"}, "Pt5": {"Vzz_1e21_V_per_m2": -10.5, "asymmetry": 0.15, "Vzz_axis": "at right angles to c"}, "In1": {"Vzz_1e21_V_per_m2": 0.37, "asymmetry": 0.0, "isotope": "115In", "quadrupole_coupling_size_MHz": 6.96, "highest_NQR_line_MHz": 1.16}, "In2": {"Vzz_1e21_V_per_m2": 0.75, "asymmetry": 0.0, "isotope": "115In", "quadrupole_coupling_size_MHz": 14.0, "highest_NQR_line_MHz": 2.33}}}, "ground_state": {"method": "r²SCAN", "program": "dft", "energy_above_hull_meV_per_atom": 8, "magnetic_order": "ferromagnetic", "kind_of_order_is_decided_in_this_method": false}, "notes_on_the_results": {"notes": ["By Löwdin's projections in the DFT code, Pt2's d orbitals hold 9.02 electrons, and dxy + dx²−y² − (dxz + dyz)/2 − dz² is +0.06, with z along the axis of Vzz; Pt3's d orbitals hold 9.04 electrons, and dxy + dx²−y² − (dxz + dyz)/2 − dz² is +0.05, with z along the axis of Vzz; Pt5's d orbitals hold 9.02 electrons, and dxy + dx²−y² − (dxz + dyz)/2 − dz² is +0.06, with z along the axis of Vzz. These counts move charge from anions to cations, so they compare only between sites with like neighbours, and to about 0.03 electron. A positive imbalance makes Vzz more positive, but uneven p orbitals, which aren't counted, often outweigh it.", "The gradient at Pt1, Pt2, Pt3, Pt4 and Pt5 is what is left of large parts that cancel.", "We haven't compared a gradient at Pt1, Pt2, Pt3, Pt4 and Pt5 with measurement, so the known error doesn't cover it.", "The remaining notes are on the crystal's structure and ground state.", "The magnetic order is undecided, since the lowest states are too close to rank with confidence."]}, "run_times": {"this_property": ["r²SCAN single point with electric field gradients (16 atoms, 768 k-points, spin-polarised): 2.4 min on 16 vCPUs (Intel Xeon).", "r²SCAN single point with electric field gradients on a coarser k-mesh as a check (16 atoms, 392 k-points, spin-polarised): 3.2 min on 4 vCPUs (Intel Xeon).", "r²SCAN single point (16 atoms, 1,152 k-points, spin-polarised): 1.8 min on 16 vCPUs (AMD EPYC).", "Together these used 79 vCPU-minutes."]}}